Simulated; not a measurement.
{"formula": "NH6PO4", "space_group": "I-42d", "property": "vacancy", "of": {"defect": "N vacancy", "charge": 0}, "method": {"name": "r²SCAN supercell, relaxed in a fixed cell", "program": "dft", "known_error": "In 25 pure metals the vacancy's energy was 0.3 eV from the measured one on average and up to 1.1 eV off, and five vacancies other than O's in compounds with a gap were 0.2 to 1.1 eV too low; no alloy or metallic compound was checked, and of magnetic compounds only two oxides, whose O vacancies were 0.3 and 0.9 eV too high."}, "notes": ["Only the neutral defect was calculated, though in a crystal with a gap a charged one may cost less.", "The remaining notes are on the crystal's structure and ground state.", "The gap in r²SCAN is typically 20 to 30% too narrow, by our tests."], "values": {"formation_energy_with_its_atom_put_in_its_element_eV": null, "element_as": null, "change_of_net_moment_muB": null}, "structure": {"cell": {"a": 7.371, "c": 7.633}, "sites": [["N", "4a", 0, 0, 0], ["H", "8d", 0.3551, 0.25, 0.125], ["H", "16e", 0.0185, 0.6136, 0.3264], ["P", "4b", 0, 0, 0.5], ["O", "16e", 0.0881, 0.6493, 0.8632]], "relaxed_in": "r²SCAN", "starting_structure": "a calculated one from the Materials Project"}, "ground_state": {"method": "r²SCAN", "program": "dft", "energy_above_hull_meV_per_atom": 6, "magnetic_order": "none"}, "notes_on_the_results": {"notes": ["Its energy isn't settled. The crystal itself has a lower form, into which the defect lets it relax. With the atom put back, the supercell of 96 atoms relaxes to 5 meV per atom under the crystal, or 0.47 eV in all. There H has moved furthest, by 0.23 Å, and to within 0.1 Å the space group is I-4. In a supercell of 96 atoms that repeats every 10.4 Å, the calculation gave 9.47 eV for the vacancy, against N₂ molecules. The vacancy is set against the supercell relaxed without it, which lies 0.47 eV under the undistorted crystal. The cell's net moment changed by 1.00 μB. A lone vacancy's energy in this crystal may be very different, so nothing here counts as a value. A learned potential (PET-OMat) finds the crystal itself ready to distort, as DFT does, so DFT started from the undistorted crystal. Other minima weren't looked for, and one may be lower.", "The remaining notes are on the crystal's structure and ground state.", "The crystal lies 6 meV per atom above another structure of this formula, one from the Materials Project in space group Fdd2, made of separate H₂PO₄ and NH₄ groups."]}, "run_times": {"this_property": ["The learned potential PET-OMat, relaxations of a supercell with a vacancy (95 atoms, 1 defect position): 3.5 min on 16 vCPUs (AMD EPYC).", "r²SCAN relaxation in a fixed cell, 3 runs (2×2×2 k-mesh): from 17 s (96 atoms, 8 steps) to 23 s (95 atoms, 11 steps) on 16 vCPUs (AMD EPYC), summing to 58 s.", "r²SCAN single point, 4 runs: from 12 s (95 atoms, 2×2×2 k-mesh, spin-polarised) to 21 s (95 atoms, 3×3×3 k-mesh, spin-polarised) on 16 vCPUs (AMD EPYC), summing to 61 s.", "r²SCAN single point, 2 runs (24 atoms): 9 s (32 k-points) and 10 s (108 k-points) on 4 vCPUs (AMD EPYC).", "Together these used 90 vCPU-minutes.", "Its runs, timed or not, include those on the perfect crystal, but not any shared ones behind its element's energy."]}}